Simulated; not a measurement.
{"conductor": "Pt (fcc)", "space_group": "Fm-3m (225)", "shape": "a free-standing wire along [100]", "atoms_in_the_bare_cut's_repeat": "Pt4", "nominal_diameter_nm_at_PBEsol's_lattice": 0.44, "series": ["The wires of Pt (fcc) along [100]"], "about": "The ballistic conductance counts the channels that are open along the current, with the atoms at rest. It's the most that this perfect periodic structure could pass, with ideal contacts, and isn't a resistivity: a real line conducts far less once it's longer than a mean free path, and roughness can scatter its surface's states most.", "method": "Plane-wave PAW DFT in VASP, in PBEsol, r²SCAN and RPBE, at 450 eV, with the datasets Pt, about 11 Å of vacuum and no dipole correction. The structure is PBEsol's, and in r²SCAN and RPBE it's scaled evenly to that method's own bulk volume, without being relaxed again. The self-consistent run, which gives the work function, has a Gaussian smearing of 0.06 eV, and k-points that span 60 Å or more. In its fixed potential we took the bands and their slopes at 68 k-points in PBEsol, on a mesh that is 4 times as fine near the Fermi level. Our own script then continued each level linearly across its cell of that mesh, found the chemical potential at 300 K, and averaged the number of open channels over the electrons' energies. The bulk's values are calculated likewise, along the same direction. The nominal diameter and cross-section are those of a cylinder that holds the conductor's atoms at the bulk's mean volume for an atom. The excess energy is at 0 K, over as much of the bulk crystal as its atoms make. 1 fΩ m² is 10⁻¹⁵ Ω m², and one quantum is 77.5 µS.", "structure_found_by": "Of the round cuts of about this diameter through the crystal, we took the one that breaks the fewest bonds for its girth, by a count of bonds and not by DFT. It keeps PBEsol's bulk lattice along its axis, in the shortest repeat. PBEsol relaxed all its atoms, both as cut and from a shaken start with no symmetry. The shaken one ended no lower, to within 4 meV, so PBEsol then relaxed the other. Longer repeats and other packings weren't searched, so it needn't be the lowest form, and a real wire might reconstruct or break up. PBEsol's relaxation has 0.1 eV of smearing, and k-points that span 40 Å or more. With those it also tried a start with parallel moments and one with mixed signs. The cell is 0.123 eV lower with moments, so it was relaxed again with them, and the other methods start from those. Each method's final run also started from larger moments, whose state is taken, with no further relaxation, if it's over 3 meV lower. PBEsol was also searched again with its final run's settings, from parallel and mixed moments, and the lowest settled state is taken if it's over 3 meV lower, in that method alone and with no further relaxation. Another magnetic order may be lower still.", "tests": "Our sums gave free electrons' exact conductance within 1% in one, two and three dimensions, but they can miscount at a node or a small gap, usually upwards, unless the mesh there is very fine. Several metals' bulk conductances are within about 1% of those that a second code, our DFT code, gave by another method, and CoSi's and CuAl2's within 3%. A finer mesh moved most tested bulks' by at most about 1%. In six wires, of Cu, Ru, Mo, NiAl, CoSi and NbAs, a cutoff of 600 eV, 5 Å more vacuum or denser k-points in the self-consistent run moved r²SCAN's conductance by at most 1.3%, its excess energy by 0.2% and its work function by 0.09 eV (2%). Two other settings matter more. ", "lab_check": "The conductance hasn't been checked against measurements. The work functions missed our check, on 24 clean faces of ten elements, in films of 1.5 nm or more, against Derry, Kern and Worth's recommended values (as arXiv:1902.07811 quotes them). On average r²SCAN's were 0.28 eV (5.9%) off, PBEsol's 0.20 eV (4.2%) and RPBE's 0.41 eV (8.7%), mostly too low, where our mark was 5%. Their changes between faces were 38 to 43% off, against a mark of 35%, though about 89% had the right sign.", "results": {"PBEsol": {"ballistic_conductance_along": {"[100]": {"in_quanta_of_2e2_over_h": 3.97, "per_area_of_the_cross_section_per_fOhm_m2": 2.01, "the_bulk's_per_fOhm_m2": 2.19, "over_the_bulk's": 0.918, "quanta_with_the_chemical_potential_shifted_by_eV": {"-0.2": 2.45, "-0.1": 3.36, "+0.1": 4.0, "+0.2": 4.0}, "percent_in_the_up_spin": 50, "conductivity_over_the_bulk's_if_all_states_had_one_lifetime": 0.711}}, "density_of_states_at_the_chemical_potential_per_eV_and_atom_of_the_conductor": 2.08, "the_bulk's_density_of_states": 2.0, "work_function_eV": 5.05, "excess_energy_eV_per_atom": 2.306, "excess_energy_per_nominal_surface_J_m2": 2.72, "moments_in_the_atoms'_spheres_muB": {"least": 0.45, "most": 0.45, "sum": 1.8}}, "r²SCAN": {"lengths_scaled_by": 1.0068, "ballistic_conductance_along": {"[100]": {"in_quanta_of_2e2_over_h": 3.99, "per_area_of_the_cross_section_per_fOhm_m2": 1.99, "the_bulk's_per_fOhm_m2": 2.07, "over_the_bulk's": 0.963, "quanta_with_the_chemical_potential_shifted_by_eV": {"-0.2": 2.37, "-0.1": 3.71, "+0.1": 4.0, "+0.2": 4.0}, "percent_in_the_up_spin": 50, "conductivity_over_the_bulk's_if_all_states_had_one_lifetime": 0.832}}, "density_of_states_at_the_chemical_potential_per_eV_and_atom_of_the_conductor": 1.48, "the_bulk's_density_of_states": 1.97, "work_function_eV": 5.05, "excess_energy_eV_per_atom": 2.096, "excess_energy_per_nominal_surface_J_m2": 2.44, "moments_in_the_atoms'_spheres_muB": {"least": 0.46, "most": 0.46, "sum": 1.84}}, "RPBE": {"lengths_scaled_by": 1.0189, "ballistic_conductance_along": {"[100]": {"in_quanta_of_2e2_over_h": 3.93, "per_area_of_the_cross_section_per_fOhm_m2": 1.91, "the_bulk's_per_fOhm_m2": 2.06, "over_the_bulk's": 0.928, "quanta_with_the_chemical_potential_shifted_by_eV": {"-0.2": 2.31, "-0.1": 3.16, "+0.1": 4.0, "+0.2": 4.0}, "percent_in_the_up_spin": 49, "conductivity_over_the_bulk's_if_all_states_had_one_lifetime": 0.753}}, "density_of_states_at_the_chemical_potential_per_eV_and_atom_of_the_conductor": 1.99, "the_bulk's_density_of_states": 2.21, "work_function_eV": 4.8, "excess_energy_eV_per_atom": 1.691, "excess_energy_per_nominal_surface_J_m2": 1.92, "moments_in_the_atoms'_spheres_muB": {"least": 0.42, "most": 0.42, "sum": 1.68}}, "PBEsol+SOC": {"no_result": "It's magnetic in PBEsol, and we added spin–orbit coupling only where there are no moments."}}, "agreement_on_the_conductance_per_area": {"[100]": {"range_across_methods_as_percent_of_their_mean": 5, "it_is": "below the bulk's in every method"}}, "inside_the_wire": {"about": "In PBEsol. The shares of the conductance along [100] weigh each state by its projections on the atoms' spheres, which favour d orbitals.", "a_bond_joins_atoms_of_the_ideal_cut_within_A": 3.32, "percent_of_the_bulk's_bonds_lost": 58, "mean_change_in_a_bond's_length_percent": -5.4, "widest_distance_across_between_nuclei_A": 2.5, "percent_of_atoms_that_lost_a_bond": 100, "percent_of_the_conductance_on_those": 100}, "structure_in_PBEsol": {"repeat_A": [[3.9171, 0.0, 0.0]], "currents'_directions": {"[100]": [1.0, 0.0, 0.0]}, "atoms_A": [["Pt", 0.0, 2.192, 5.976], ["Pt", 1.959, 3.45, 7.233], ["Pt", 1.959, 3.45, 4.718], ["Pt", 0.0, 4.708, 5.976]], "their_moments_muB": [0.46, 0.46, 0.46, 0.46]}, "run_times": ["PBEsol relaxation of a bulk crystal, in VASP, 2 runs (1 atoms): 8 to 11 s each on 16 vCPUs (AMD EPYC).", "PBEsol bands of a bulk crystal, in VASP (1 atoms): 111 s on 16 vCPUs (AMD EPYC).", "r²SCAN relaxation of a bulk crystal, in VASP, 2 runs (1 atoms): 14 to 28 s each on 16 vCPUs (AMD EPYC).", "r²SCAN bands of a bulk crystal, in VASP (1 atoms): 319 s on 16 vCPUs (AMD EPYC).", "RPBE relaxation of a bulk crystal, in VASP, 2 runs (1 atoms): 6 to 22 s each on 16 vCPUs (AMD EPYC).", "RPBE bands of a bulk crystal, in VASP (1 atoms): 39 s on 16 vCPUs (AMD EPYC).", "PBEsol bands with spin–orbit coupling of a bulk crystal, in VASP (1 atoms): 564 s on 16 vCPUs (AMD EPYC).", "PBEsol relaxation of a wire, in VASP, 4 runs (4 atoms): 10 to 40 s each on 16 vCPUs (AMD EPYC, Intel Xeon).", "PBEsol single point of a wire, in VASP, 5 runs (4 atoms): 25 to 62 s each on 16 vCPUs (AMD EPYC, Intel Xeon).", "PBEsol bands of a wire, in VASP (4 atoms): 275 s on 16 vCPUs (AMD EPYC).", "PBEsol single point of a bulk crystal, in VASP (1 atoms): 16 s on 16 vCPUs (Intel Xeon).", "r²SCAN bands of a wire, in VASP (4 atoms): 1,222 s on 16 vCPUs (Intel Xeon).", "r²SCAN single point of a wire, in VASP (4 atoms): 367 s on 16 vCPUs (AMD EPYC).", "r²SCAN single point of a bulk crystal, in VASP (1 atoms): 41 s on 16 vCPUs (AMD EPYC).", "RPBE bands of a wire, in VASP (4 atoms): 313 s on 16 vCPUs (AMD EPYC).", "RPBE single point of a wire, in VASP (4 atoms): 37 s on 16 vCPUs (AMD EPYC).", "RPBE single point of a bulk crystal, in VASP (1 atoms): 17 s on 16 vCPUs (Intel Xeon)."]}